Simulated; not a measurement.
{"step": "SiI3CH2CHCH2* → CH2CHCH2* + SiI3*", "face": "PtSi(011)", "about": "Part of a network of reactions for the thermal atomic layer deposition of PtSi on itself. The slab was cut from the crystal at rev-vdW-DF2's lattice (a = 5.657, b = 3.626, c = 5.967 Å), and is 8.2 Å thick, with its lowest 50% of atoms held and Si outermost. In rev-vdW-DF2 it had the lowest surface energy of 37 endings of 9 low-index faces that aren't polar, each in its smallest cell, at chemical potentials midway between those of the film's equilibria with its two neighbouring solids. In rev-vdW-DF2's tests of this slab with Cl, CO and an adatom, a finer k-mesh than the energies' moved an energy of adsorption by up to 0.02 eV (1.4%), and more held layers by 0.11 eV (9.7%), where the percentages are of those energies' mean size.", "method": "Plane-wave PAW DFT in our DFT code. rev-vdW-DF2 made the structures and vibrations, from starts that learned potentials proposed, and r²SCAN+rVV10, optB88-vdW and RPBE are single points on those structures. optB88-vdW is close kin to rev-vdW-DF2, so their agreement shows little, and RPBE has no dispersion, so it binds large fragments too weakly. A star marks what is adsorbed. Each fragment is alone in its cell on a clean face, where a film that grows is crowded and rough. Energies are electronic, with no zero-point energy unless they say so. The slab is Pt48Si48, with its lowest 48 atoms held, in a cell of 1.58 nm² by 27.5 Å, with a dipole correction. Its k-mesh is 2×2 shifted for structures and 2×2 shifted for energies, which are extrapolated from a Gaussian smearing of 0.2 eV. Each energy had a search for lower electronic states. rev-vdW-DF2's also tested for a magnet, and the other methods have spin only where it found one. Wavenumbers are with the slab held still, so by the reduced mass the stretch of a bond to one of its atoms is too low, by up to about half where that atom is much the lighter. Reactants and products are each at their lowest found, and apart, from runs that aren't among those timed here. For a metal complex that any cycle doses, a whole silane, H2, O2, O3 and N2O, that is only among the forms in which it lands from the gas. Free molecules and solids were relaxed in rev-vdW-DF2 too, in cells and meshes of their own, and each method has one cutoff for them and the slab. Atoms count as bonded within 1.22 times the sum of their covalent radii plus 0.1 Å, and hollows of different stacking aren't told apart.", "search": "The learned potential PET-MAD began 36 scans and 80 guesses with the bonds half made, and refined the lowest, which it also tried at 24 other places. Another learned potential climbed from 32 copies of the lowest tops. DFT tried 2 of the lowest paths, and a lower one may exist. Moves between sites and conformers are taken to be faster than the step. One calculator jumped between all these structures, which is the likely cause of any warning on its trajectory's energy.", "known_errors": ["Against 15 barriers of small molecules on Ru, Rh, Ir and NiAl, derived from measurements (three are those of functionals that match molecular beams, one of them RPBE), the mean absolute error was 0.41 eV (46% of the mean size) in rev-vdW-DF2, 0.50 (55%) in r²SCAN+rVV10, 0.35 (39%) in optB88-vdW and 0.16 (18%) in RPBE. On average rev-vdW-DF2 put the 7 from the gas 0.56 eV (77%) too low, the 5 splittings on the surface 0.29 eV (31%) too low and the 3 recombinations 0.28 eV (22%) too high. In rev-vdW-DF2, 29 differences between them of over 0.2 eV (0.87 on average) were 58% off, and 86% had the right sign. So rev-vdW-DF2 missed our pass mark (0.2 eV and 25%, with differences under 50% off and 85% right in sign). RPBE met it. Trends between faces are barely tested. No measured case had a halogen, a precursor or a large ligand, or was on Mo or a silicide.", "A random 162 steps were searched again on PET-MAD alone, about three times as hard and from another seed. In rev-vdW-DF2 its top was over 0.1 eV lower (about 14% of a typical barrier) in 24, and that much higher in 11. Only 10 of the lower ones were converged saddles that lead to the products, and those were at most 0.5 eV lower.", "As a test of the program alone, VASP made r²SCAN+rVV10 single points on the same structures for 1099 steps of smaller fragments without spin. Its barriers differed from our DFT code's by a mean 0.004 eV (0.6% of their mean size), and by at most 0.03."], "outcome": "On the lowest proposed path DFT couldn't converge this step's saddle, so the barrier is only an estimate, which may be too high or too low. The top is no stationary point: DFT relaxed it with its reacting coordinates held where PET-MAD's path was highest, and with springs on any other bond within the adsorbate that was about to part. Its distances from the slab were held too, as a first relaxation slid away from that point or was otherwise unsound. ", "reaction_energy_eV": {"rev-vdW-DF2": -0.56, "r²SCAN+rVV10": -0.68, "optB88-vdW": -0.49, "RPBE": -0.59, "range": "0.19 eV, 33% of their mean size (0.19 eV without RPBE)", "signs": "agree"}, "in_rev-vdW-DF2": {"apart": {"SiI3CH2CHCH2*": "C to 1 Si (×2); I to 1 Pt", "CH2CHCH2*": "C to 1 Si (×2); C to 1 Pt", "SiI3*": "Si to 1 Si"}, "at_the_top": {"bonds_to_the_slab_Å": {"C1–Si(s)": [1.96], "I10–Si(s)": [2.79], "I12–Si(s)": [2.7]}, "own_bonds_Å": {"C1–C4": 1.46, "C4–C6": 1.38, "C6–Si9": 2.19, "Si9–I10": 2.71, "Si9–I11": 2.6, "Si9–I12": 2.75}, "bader_charge_e": -0.72, "bader_charges_e": {"C1": -0.57, "C4": -0.04, "C6": -0.28, "Si9": 0.92, "I10": -0.29, "I11": -0.39, "I12": -0.29}, "work_function_eV": {"clean": 5.07, "with_it": 4.92}, "largest_move_of_a_slab_atom_Å": 0.16, "wavenumbers_cm-1": "50i 7 25 32 35 40 55 58 71 104 121 137 159 225 253 257 343 445 472 739 771 815 942 971 1023 1034 1182 1244 1340 1394 1481 2788 2950 3005 3018 3044", "structure_Å": "C1 0.00 0.00 1.91; H2 -0.04 -1.00 2.37; H3 0.89 0.56 2.24; C4 -1.26 0.73 1.96; H5 -1.23 1.81 1.77; C6 -2.49 0.10 2.03; H7 -3.29 0.51 1.38; H8 -2.50 -1.00 2.07; Si9 -3.94 0.56 3.61; I10 -4.74 2.95 2.62; I11 -4.66 0.78 6.10; I12 -5.83 -1.11 2.54; Si(s) 0.18 -0.26 -0.02; Si(s) -4.69 2.72 -0.16; Si(s) -5.89 -0.68 -0.13"}}, "notes": ["SiI3CH2CHCH2* is taken as it lands from the gas, with no full bond from its Si to the slab. A form with one may be much lower, and may be the one in which it lands on another face."], "doubts": ["Some of these results are doubtful; see the notes after them."], "notes_on_the_results": {"doubts": ["SiI3* has a pose 0.46 eV lower in rev-vdW-DF2 that counts as broken, though its Si–I distance is only 3.31 Å, so its energy depends on where a bond is taken to end."]}, "run_times": ["a search for a fragment's poses with the learned potential PET-MAD (108 atoms): 837 s on 16 vCPUs (AMD EPYC).", "a search for a step's saddles with the learned potential PET-MAD (108 atoms): 3,796 s on 16 vCPUs (AMD EPYC).", "rev-vdW-DF2 search for a saddle and its ends in our DFT code, with the learned potential PET-MAD choosing the steps, 3 runs (108 atoms): 521 to 6,308 s each on 16 vCPUs (AMD EPYC).", "rev-vdW-DF2 relaxation of a slab in our DFT code (96 atoms): 43 s on 16 vCPUs (AMD EPYC).", "rev-vdW-DF2 single point on a slab in our DFT code, with a search for lower electronic states, 3 runs (96 to 108 atoms): 36 to 480 s each on 16 vCPUs (AMD EPYC, Intel Xeon).", "r²SCAN+rVV10 single point on a slab in our DFT code, with a search for lower electronic states, 2 runs (96 to 108 atoms): 139 to 574 s each on 16 vCPUs (AMD EPYC, Intel Xeon).", "optB88-vdW single point on a slab in our DFT code, with a search for lower electronic states, 2 runs (96 to 108 atoms): 39 to 57 s each on 16 vCPUs (AMD EPYC).", "RPBE single point on a slab in our DFT code, with a search for lower electronic states, 2 runs (96 to 108 atoms): 25 to 36 s each on 16 vCPUs (AMD EPYC).", "searches for saddles and their ends with a learned potential, and not DFT (108 atoms): 38 s on one shared H100.", "rev-vdW-DF2 relaxation of a held top in our DFT code, with the learned potential PET-MAD choosing the steps, 2 runs (108 atoms): 88 to 548 s each on 16 vCPUs (AMD EPYC, Intel Xeon).", "rev-vdW-DF2 force constants of an adsorbate by finite differences in our DFT code, 2 runs (108 atoms): 761 to 2,024 s each on 16 vCPUs (AMD EPYC, Intel Xeon)."]}